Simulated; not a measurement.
{"formula": "Sr2Pt2Ga3Sn", "space_group": "Cm", "property": "relaxed structure and formation energy", "method": {"name": "r²SCAN", "program": "our DFT code", "known_error": "On alloys and other crystals with few anions or none in our tests, it missed measured formation enthalpies by 0.05 eV per atom and volumes by 1.5% on average. Its competing phases and elements may have used any of our builds. Put on one zero, their energies agreed within 0.13 meV per atom in nine of ten, but about one magnetic run in fifty ended in another state."}, "notes": ["A learned potential took the relaxation's first steps, and DFT finished it. No distortion of lower symmetry was looked for, except any that an order of spins or orbitals brings, so the crystal may be unstable against one.", "The values with spin–orbit coupling rest on a further run, with no atom moved. All the others leave it out. In our tests on six compounds, our DFT code and VASP differed by 0.01 eV per atom on average in the coupling's effect on the formation energy.", "The hull is built from a list of measured and predicted phases of these elements, in the same method. Most of those were relaxed by a learned potential and then loosely by DFT, which in a few left the potential's cell as it was.", "In our tests the cohesive energies of 22 transition metals missed by 0.4 eV per atom on average, and a compound carries its elements' errors in proportion.", "The states at the Fermi level are averaged over about 0.1 eV.", "A label such as Sr1 counts that element's sites, in the structure's order.", "The formation energy is relative to fcc Sr (ferromagnetic in r²SCAN, unlike the real metal; the moments lower that metal by about 8 meV per Sr atom), fcc Pt, α-Ga and grey Sn.", "Our list of phases has no other structure of this formula, so none was compared.", "r²SCAN puts grey tin, the reference for Sn, about 0.1 eV per atom too far below white tin, the metal (against the real difference in Mehl et al., arXiv:2010.07168). So a metal's formation energy can be about 0.1 eV too high for each Sn atom, as our fit to measured intermetallics also finds, with a wide scatter. That changes its energy above the hull only where elemental Sn is a competing phase."], "structure": {"cell": {"a": 11.476, "b": 4.277, "c": 7.318, "beta": 90.41}, "sites": [["Sr", "2a", 0, 0, 0], ["Sr", "2a", 0.1176, 0, 0.5182], ["Pt", "2a", 0.2706, 0, 0.0133], ["Pt", "2a", 0.8352, 0, 0.5271], ["Ga", "2a", 0.3873, 0, 0.7134], ["Ga", "2a", 0.72, 0, 0.8284], ["Ga", "2a", 0.724, 0, 0.2092], ["Sn", "2a", 0.4058, 0, 0.3207]], "relaxed_in": "r²SCAN", "before_relaxation": {"source": "a calculated one from the Open Quantum Materials Database", "space_group": "Cm", "cell": {"a": 11.327, "b": 4.338, "c": 7.371, "beta": 90.24}, "sites": [["Sr", "2a", 0, 0, 0], ["Sr", "2a", 0.1246, 0, 0.5203], ["Pt", "2a", 0.2728, 0, 0.0127], ["Pt", "2a", 0.8411, 0, 0.5272], ["Ga", "2a", 0.3973, 0, 0.7139], ["Ga", "2a", 0.7187, 0, 0.8274], ["Ga", "2a", 0.7222, 0, 0.2105], ["Sn", "2a", 0.4132, 0, 0.3197]]}}, "values": {"formation_energy_eV_per_atom": -0.801, "energy_above_hull_meV_per_atom": 41, "cohesive_energy_eV_per_atom": 4.14, "band_gap_eV": 0.0, "states_at_fermi_level_per_eV_per_atom": 0.41, "unenhanced_sommerfeld_coefficient_mJ_per_K2_per_mol_of_atoms": 0.96, "density_g_per_cm3": 8.26, "volume_Å3_per_atom": 22.45, "magnetic_order": "none", "formation_energy_with_spin_orbit_eV_per_atom": -0.79, "band_gap_with_spin_orbit_eV": 0.0, "states_at_fermi_level_with_spin_orbit_per_eV_per_atom": 0.41, "dimensions_of_bonding": 3, "is_polar": true, "nearest_neighbours_Å": {"Pt–Ga": 2.58, "Pt–Sn": 2.72, "Sr–Pt": 3.11}, "neighbours": {"Sr1": "3 Pt (1 at 3.11 and 2 at 3.39 Å), 8 Ga at 3.26 to 3.67 Å, 2 Sn at 3.36 Å and 2 Sr at 3.78 and 4.02 Å [1 more Pt at 3.93 Å]", "Sr2": "3 Pt (1 at 3.24 and 2 at 3.29 Å), 7 Ga at 3.33 to 3.70 Å, 3 Sn (2 at 3.54 and 1 at 3.62 Å) and 2 Sr at 3.78 and 4.02 Å", "Pt1": "5 Ga (1 at 2.58, 2 at 2.59 and 2 at 2.63 Å), 1 Sn at 2.72 Å and 3 Sr (1 at 3.11 and 2 at 3.39 Å)", "Pt2": "4 Ga (1 at 2.58, 2 at 2.60 and 1 at 2.64 Å), 2 Sn at 2.74 Å and 3 Sr (1 at 3.24 and 2 at 3.29 Å)", "Ga1": "3 Pt (1 at 2.58 and 2 at 2.60 Å), 1 Sn at 2.88 Å, 2 Ga at 3.00 Å and 5 Sr (2 at 3.26, 1 at 3.40 and 2 at 3.70 Å)", "Ga2": "3 Pt (1 at 2.58 and 2 at 2.59 Å), 3 Ga (1 at 2.79 and 2 at 3.00 Å) and 5 Sr (2 at 3.33, 1 at 3.44 and 2 at 3.55 Å)", "Ga3": "3 Pt (2 at 2.63 and 1 at 2.64 Å), 1 Ga at 2.79 Å, 2 Sn at 3.09 Å and 5 Sr (2 at 3.35, 1 at 3.53 and 2 at 3.67 Å)", "Sn": "3 Pt (1 at 2.72 and 2 at 2.74 Å), 3 Ga (1 at 2.88 and 2 at 3.09 Å) and 5 Sr (2 at 3.36, 2 at 3.54 and 1 at 3.62 Å)"}, "lowest_mixture_of_other_formulas": [{"formula": "Sr2Pt3Ga5", "space_group": "Ibam", "share_of_atoms": 0.75, "formation_energy_eV_per_atom": -0.857, "structure_is_from": "Alexandria"}, {"formula": "SrSn", "space_group": "Cmcm", "share_of_atoms": 0.15, "formation_energy_eV_per_atom": -0.795, "structure_is_from": "the Materials Project"}, {"formula": "SrPtSn2", "space_group": "Cmcm", "share_of_atoms": 0.1, "formation_energy_eV_per_atom": -0.806, "structure_is_by_analogy": true}], "energy_above_that_mixture_meV_per_atom": 41}, "notes_on_the_results": {"notes": ["No moments survive from a start with parallel spins."]}, "run_times": {"relaxation_and_ground_state": ["The learned potential PET-MAD, first guess at the structure, which DFT may not use (8 atoms): 13 s on 4 vCPUs (AMD EPYC).", "Our DFT code, r²SCAN single point, 3 runs (8 atoms): from 15 s (200 k-points, light settings) to 29 s (200 k-points, spin-polarised, light settings) on 4 vCPUs (AMD EPYC), summing to 65 s.", "Our DFT code, r²SCAN single point (8 atoms, 540 k-points): 15 s on 16 vCPUs (AMD EPYC).", "Our DFT code, r²SCAN relaxation (8 atoms, 225 k-points, 5 steps): 13 s on 16 vCPUs (AMD EPYC).", "Our DFT code, r²SCAN single point with band energies (8 atoms, 240 k-points, bands at 353 k-points): 20 s on 16 vCPUs (AMD EPYC).", "Our DFT code, r²SCAN single point with density of states (8 atoms, 108 k-points, 864-point k-mesh for the density of states): 15 s on 16 vCPUs (AMD EPYC).", "Our DFT code, r²SCAN+SOC single point with density of states (8 atoms, 108 k-points, 864-point k-mesh for the density of states): 49 s on 16 vCPUs (AMD EPYC).", "Together these used 35 vCPU-minutes."]}}